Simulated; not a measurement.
{"formula": "Pd4Cu3Ge2", "space_group": "C2/m", "property": "orbital make-up of the electronic states", "method": {"name": "r²SCAN, with Löwdin's projections of the states", "program": "our DFT code", "known_error": "In our tests on 61 crystals, our DFT code and VASP agreed within 0.05 eV on a centre and 1 point on a share nine times in ten, but another choice of orbitals often changes a share by 10 to 60% of itself, and typically moves a centre by 0.1 eV, or by 0.3 for an early metal's d and 0.7 for a metal's p."}, "notes": ["Our DFT code projects the states on free atoms' orbitals, made orthogonal by Löwdin's method, and our own script averages over energy, so counts and shares are approximate.", "A shell's centre is the mean energy of the middle 80% of its filled states, over all its element's atoms, and its marks are the means around their 10% and 90% points. Its count includes its share of the bonds, so a formally empty shell has one too.", "Energies are from the Fermi level, and states are counted down to −12 eV, or −17 for Ge 4s and Ge 4p. A shell may have gaps between its marks, so its centre is a mean and needn't be a level. Weight in a distant band can pull a mark far out, and the centre too.", "Densities of states are of both spins, and are converged to about 5%, except beside narrow peaks and in dips. Those at the Fermi level are averaged over about 0.1 eV, so beside a steep edge they take in its tail.", "The rest of the states lies in shells that aren't named, such as most elements' outer s, or in no orbital, as between the atoms. Most metals' empty p shells aren't projected on, so their neighbours' counts and shares take in part of that weight."], "values": {"filled_shells": {"Pd 4d": {"electrons_per_atom": 9.4, "centre_eV": -3.55, "lower_mark_eV": -5.6, "upper_mark_eV": -1.6}, "Cu 3d": {"electrons_per_atom": 9.8, "centre_eV": -2.81, "lower_mark_eV": -4.4, "upper_mark_eV": -1.7}, "Ge 4s": {"electrons_per_atom": 1.5, "centre_eV": -9.44, "lower_mark_eV": -11.0, "upper_mark_eV": -2.1}, "Ge 4p": {"electrons_per_atom": 2.9, "centre_eV": -4.54, "lower_mark_eV": -6.7, "upper_mark_eV": -0.8}}, "states_at_the_fermi_level_per_eV_per_atom": 0.28, "mean_states_per_eV_per_atom_in_ranges_from_the_fermi_level": {"−1.5 to 0 eV": 0.48, "−0.3 to 0 eV": 0.31, "0 to 0.3 eV": 0.29, "0 to 1.5 eV": 0.32}, "shares_at_the_fermi_level_percent": {"Pd 4d": 32, "Ge 4p": 29, "Cu 3d": 13, "Ge 4s": 7, "the rest": 19}, "states_at_the_fermi_level_per_eV_per_atom_of_its_element": {"Pd 4d": 0.2, "Cu 3d": 0.11, "Ge 4s": 0.084, "Ge 4p": 0.35}}, "structure": {"cell": {"a": 7.848, "b": 3.96, "c": 8.025, "beta": 98.76}, "sites": [["Pd", "4i", 0.0057, 0, 0.3246], ["Pd", "4i", 0.3252, 0, 0.1159], ["Cu", "2a", 0, 0, 0], ["Cu", "4i", 0.339, 0, 0.4658], ["Ge", "4i", 0.3306, 0, 0.775]], "relaxed_in": "r²SCAN", "starting_structure": "a calculated one from the Alexandria database"}, "ground_state": {"method": "r²SCAN", "program": "our DFT code", "energy_above_hull_meV_per_atom": 77, "magnetic_order": "none"}, "notes_on_the_results": {"notes": ["Within 1.5 eV of the Fermi level the density of states, per eV and atom and averaged over about 0.1 eV, is highest (1.07) at the lower end of that range. Within 1.5 eV of the Fermi level it is lowest (0.26) at +1.45 eV."]}, "run_times": {"this_property": ["Our DFT code, r²SCAN single point with density of states (9 atoms, 500 k-points, 3,249-point k-mesh for the density of states): 44 s on 16 vCPUs (AMD EPYC)."]}}